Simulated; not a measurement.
{"formula": "K2LaPuO4", "space_group": "P2/m", "property": "magnetic ground state among collinear orders", "method": {"name": "r²SCAN", "program": "dft", "known_error": "On compounds of Ce, Yb and the actinides in our tests, it told rightly whether a magnet has a net moment or is an antiferromagnet in 29 of 41, and gave moments to 30 of 43 that have no magnetic order."}, "notes": ["The moments are spins alone, and a site's is that within a sphere whose radius is about 0.4 of its atom's shortest bond.", "The values with spin–orbit coupling rest on a further run, with no atom moved and the spins started along c. All the others leave it out. A small change in an actinide's spin doesn't show that the coupling matters little.", "A partly filled 5f shell has several states in r²SCAN, and a calculation can end in one that is up to 0.1 eV per atom above the lowest, with another gap and another ranking of the magnetic orders.", "The moments on plutonium are the spins alone, without the orbital moment, which opposes the spin and is usually as large or larger. The real moments on plutonium, and their order, may be quite different, or they may vanish. With five 5f electrons plutonium's real moment is about 1 μB at most, and with six it is zero, so a larger spin here doesn't mean a larger real moment.", "r²SCAN puts the filled 5f levels of plutonium too high and the empty ones too low, so the real gap may be much wider than r²SCAN's, as it was by 1.5 to 2 eV in our tests of three dioxides.", "With spin–orbit coupling a gap in r²SCAN is usually too narrow, so it needn't be nearer the real one than the gap without."], "caution": "Some of these results are doubtful; see the notes after them.", "values": {"magnetic_order": "antiferromagnetic", "kind_of_order_is_decided_in_this_method": false, "net_moment_μB_per_formula_unit": 0.0, "site_moments_μB": {"Pu": [4.38, -4.38]}, "with_spin_orbit": {"sizes_of_spin_moments_μB": {"Pu": 4.2}}, "without_it_on_the_same_k_points": {"sizes_of_spin_moments_μB": {"Pu": 4.38}}, "list_of_orders": [{"order": "the ground state's order (spins opposed in all of the Pu–Pu pairs at 3.67 Å, all at 6.31 Å and all at 6.55 Å)", "energy_meV_per_magnetic_atom": -1.1}, {"order": "spins opposed in all of the Pu–Pu pairs at 3.67 Å, all at 6.31 Å and none at 6.55 Å", "energy_meV_per_magnetic_atom": -1.1}, {"order": "spins opposed in all of the Pu–Pu pairs at 3.67 Å, none at 6.31 Å and all at 6.55 Å", "energy_meV_per_magnetic_atom": -0.9}, {"order": "spins opposed in half of the Pu–Pu pairs at 3.67 Å, all at 6.31 Å and all at 6.55 Å", "energy_meV_per_magnetic_atom": -0.8}, {"order": "parallel spins", "energy_meV_per_magnetic_atom": 0}]}, "structure": {"cell": {"a": 6.307, "b": 3.671, "c": 6.552, "beta": 108.64}, "sites": [["K", "1a", 0, 0, 0], ["K", "1e", 0.5, 0.5, 0], ["La", "1f", 0, 0.5, 0.5], ["Pu", "1g", 0.5, 0, 0.5], ["O", "2m", 0.2374, 0, 0.6924], ["O", "2n", 0.277, 0.5, 0.3082]], "relaxed_in": "r²SCAN", "starting_structure": "a calculated one from the Alexandria database"}, "ground_state": {"method": "r²SCAN", "program": "dft", "energy_above_hull_meV_per_atom": 3}, "notes_on_the_results": {"notes": ["By their coarse meshes of k-points, the list's energies can be several meV off.", "The magnetic order is undecided, since the lowest states are too close to rank with confidence. One of them has a net moment of 5.0 μB per formula unit, and the values are for another. Spins are opposed in all of the Pu–Pu pairs at 3.67 Å. The spins form alternating (1 1 −1) layers, 3.0 Å apart.", "This is the lowest state found from nine collinear starts. The list's distances and energies, per Pu, are from rougher runs with fewer k-points, on the structure relaxed from parallel spins. With the full k-points, and relaxed only where that promised a gain, this state lies 1.0 meV per Pu below parallel spins. Relaxing this order promised next to no gain, so its structure is the one to which the parallel start relaxed. The gap depends on the order: in r²SCAN and on the same k-points, another state, with a net moment of 5.0 μB per formula unit, has a gap that is 0.31 eV narrower. In the rougher runs, an opposed order at −0.9 meV per Pu has a gap in r²SCAN that is 0.41 eV wider than parallel spins'. The list leaves out further states, from −0.8 up."]}}